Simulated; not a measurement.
{"material": "amorphous B₂Hf₂O₇ on InAs", "family": "amorphous insulators on silicon, germanium and other cubic channels", "design": {"channel": "InAs", "host": "B", "guest": "Hf", "share": 0.5, "nitrogen": 0}, "what": "one periodic stack of amorphous B₂Hf₂O₇ and InAs(001), with two interfaces", "formula": "Hf30In48As40B30O117", "method": "A stack is periodic, with two abrupt interfaces on InAs(001), and has no native oxide, interlayer, hydrogen or fixed charge. Both of the channel's faces end in In. The insulator has just enough extra anions to take the electrons of the faces' cut bonds. The insulator was melted and quenched between the faces by the learned potential PET-MAD, with every mass set to 25 u, under restraints that keep the channel whole, its back bonds free of anions, the anions apart and the film unpolarised. Then r²SCAN relaxed it for up to about eight steps at one k-point, with the channel's inner planes held, and lined up the two sides by the potentials at their atoms. The insulator's edges are medians over 6 cells of the glass alone, which PET-MAD quenched and r²SCAN relaxed. They are from PBE0 with 1/ε∞ of exact exchange, in one snapshot of PET-MAD's zero-point and 300 K vibrations. The channel's edges are HSE06's at r²SCAN's lattice, with the valence edge raised as spin–orbit coupling raises r²SCAN's. The code is our DFT code, but for the channel's lattice and spin–orbit shift and the glass's ε∞, which are VASP's.", "check_against_measurements": {"summary": "This method failed its check, against internal photoemission from one group on 12 channels and photoemission from seven groups on silicon. Between channels, a change in the insulator's conduction edge over the channel's valence edge was 0.68 eV off (root mean square), where 0.5 was allowed and predicting no change gives 0.70. A change of insulator was 0.69 eV off for electrons, against 0.64, and 0.87 for holes, against 0.92. Without silica, both were about twice as far off as predicting no change. Against internal photoemission, the conduction edges of insulators other than silica lay 0.5 eV too low on silicon, on average, and 0.5 eV too high on germanium. Barriers for holes were 0.7 eV too high on average, and Al₂O₃'s and HfO₂'s on silicon 0.9 to 2.3 eV too high. Nine of the alloy channels weren't compared, SiGe among them. The channel's gap, which the barrier for electrons subtracts, is unchecked, as are the density, the permittivity and the bonds.", "properties": {}}, "caveats": ["The potential feels no long-range field, and it sets where the ions near the interface end up, and so the interface's dipole. Melting eight pairs again in r²SCAN moved their mean barriers by up to 0.7 eV, and the standard errors leave that out.", "A stack has a gap if r²SCAN gives it over 0.3 eV at its one k-point. The others are averaged in, and the mean is unsound if they are the majority.", "By our own rule, a cell is partly crystallised if its cations' strongest Bragg peak is over half a perfect crystal's. Glassy ones have 0.15 to 0.4 of it, and some lie between.", "The hybrid's gaps of these glasses can miss those of real films by about 2 eV either way. Silica's is 9.9 eV against a measured 8.9 (Afanas'ev and Stesmans, 2000)."], "this_stack": {"electron_barrier_ev": 3.695, "hole_barrier_ev": 3.393, "r2scan_gap_at_one_k_point_ev": 1.369}, "mean_of_all_stacks": {"electron_barrier_ev": 4.048, "hole_barrier_ev": 3.04, "percent_with_a_gap": 100.0}, "partly_crystallised": false, "strongest_bragg_peak_of_the_cations": 0.155, "mean_atom_of_the_channel_faces": {"bonds_to_insulator_anions": 2.75, "bonds_to_insulator_cations": 0.0, "bonds_along_the_face": 0.0, "share_with_under_four_bonds": 0.0}, "largest_force_left_ev_angstrom": 0.186, "quench_ps": 13.8, "structure_from_learned_potential": {"lattice_angstrom": [[12.219, 0.0, 0.0], [0.0, 12.219, 0.0], [0.0, 0.0, 32.991]], "sites_fractional": [["In", 0.0006, 0.9953, 0.4619], ["In", 0.2795, 0.2605, 0.4725], ["In", 0.0002, 0.5101, 0.45], ["In", 0.231, 0.7433, 0.4705], ["In", 0.5356, 0.0402, 0.4632], ["In", 0.7714, 0.2451, 0.4626], ["In", 0.4978, 0.4978, 0.4525], ["In", 0.7445, 0.7697, 0.4643], ["As", 0.1388, 0.3701, 0.4196], ["As", 0.3844, 0.1363, 0.4189], ["As", 0.1333, 0.8774, 0.4177], ["As", 0.3696, 0.6401, 0.4168], ["As", 0.6357, 0.3691, 0.417], ["As", 0.8875, 0.1251, 0.4146], ["As", 0.6286, 0.8914, 0.4154], ["As", 0.8687, 0.644, 0.4149], ["In", 0.009, 0.2577, 0.3702], ["In", 0.2577, 0.0056, 0.3717], ["In", 0.0056, 0.7571, 0.3699], ["In", 0.2545, 0.5038, 0.3713], ["In", 0.5045, 0.2543, 0.3696], ["In", 0.7562, 0.0046, 0.3688], ["In", 0.5031, 0.7568, 0.371], ["In", 0.7522, 0.5041, 0.3709], ["As", 0.125, 0.125, 0.3241], ["As", 0.375, 0.375, 0.3241], ["As", 0.125, 0.625, 0.3241], ["As", 0.375, 0.875, 0.3241], ["As", 0.625, 0.125, 0.3241], ["As", 0.875, 0.375, 0.3241], ["As", 0.625, 0.625, 0.3241], ["As", 0.875, 0.875, 0.3241], ["In", 0.0, 0.0, 0.2778], ["In", 0.25, 0.25, 0.2778], ["In", 0.0, 0.5, 0.2778], ["In", 0.25, 0.75, 0.2778], ["In", 0.5, 0.0, 0.2778], ["In", 0.75, 0.25, 0.2778], ["In", 0.5, 0.5, 0.2778], ["In", 0.75, 0.75, 0.2778], ["As", 0.125, 0.375, 0.2315], ["As", 0.375, 0.125, 0.2315], ["As", 0.125, 0.875, 0.2315], ["As", 0.375, 0.625, 0.2315], ["As", 0.625, 0.375, 0.2315], ["As", 0.875, 0.125, 0.2315], ["As", 0.625, 0.875, 0.2315], ["As", 0.875, 0.625, 0.2315], ["In", 0.0, 0.25, 0.1852], ["In", 0.25, 0.0, 0.1852], ["In", 0.0, 0.75, 0.1852], ["In", 0.25, 0.5, 0.1852], ["In", 0.5, 0.25, 0.1852], ["In", 0.75, 0.0, 0.1852], ["In", 0.5, 0.75, 0.1852], ["In", 0.75, 0.5, 0.1852], ["As", 0.125, 0.125, 0.1389], ["As", 0.375, 0.375, 0.1389], ["As", 0.125, 0.625, 0.1389], ["As", 0.375, 0.875, 0.1389], ["As", 0.625, 0.125, 0.1389], ["As", 0.875, 0.375, 0.1389], ["As", 0.625, 0.625, 0.1389], ["As", 0.875, 0.875, 0.1389], ["In", 0.9908, 0.0049, 0.0915], ["In", 0.2501, 0.25, 0.0949], ["In", 0.9979, 0.499, 0.0928], ["In", 0.253, 0.7468, 0.0946], ["In", 0.5054, 0.9972, 0.0945], ["In", 0.7478, 0.2516, 0.0898], ["In", 0.5056, 0.4946, 0.0901], ["In", 0.7527, 0.749, 0.0917], ["As", 0.1117, 0.3573, 0.0484], ["As", 0.3887, 0.1346, 0.0531], ["As", 0.125, 0.8728, 0.051], ["As", 0.379, 0.6305, 0.0469], ["As", 0.6117, 0.3565, 0.0406], ["As", 0.867, 0.1239, 0.0403], ["As", 0.6224, 0.872, 0.0469], ["As", 0.874, 0.62, 0.0445], ["In", 0.0114, 0.2274, 0.9933], ["In", 0.2658, 0.9982, 0.0141], ["In", 0.0292, 0.7243, 0.0066], ["In", 0.2577, 0.478, 0.0164], ["In", 0.4805, 0.2236, 0.9859], ["In", 0.7157, 0.0088, 0.9964], ["In", 0.4925, 0.7643, 0.9967], ["In", 0.7458, 0.4849, 0.0016], ["B", 0.6848, 0.7307, 0.6463], ["O", 0.1424, 0.7233, 0.5983], ["O", 0.0802, 0.4379, 0.7756], ["Hf", 0.2541, 0.1779, 0.8625], ["O", 0.8962, 0.0493, 0.849], ["O", 0.1645, 0.3362, 0.6071], ["O", 0.1406, 0.2818, 0.8459], ["O", 0.8784, 0.3899, 0.4726], ["O", 0.568, 0.0602, 0.9663], ["O", 0.1815, 0.8554, 0.9384], ["O", 0.2637, 0.9254, 0.7813], ["O", 0.2328, 0.9116, 0.5888], ["Hf", 0.7465, 0.0041, 0.7207], ["O", 0.4364, 0.1389, 0.7064], ["O", 0.4249, 0.2473, 0.8584], ["O", 0.6599, 0.3656, 0.7312], ["O", 0.5138, 0.5517, 0.6467], ["O", 0.6619, 0.5061, 0.9419], ["Hf", 0.5172, 0.7218, 0.8889], ["O", 0.4715, 0.2607, 0.7697], ["B", 0.8209, 0.9276, 0.5197], ["B", 0.3882, 0.6938, 0.8136], ["O", 0.5186, 0.9043, 0.8677], ["O", 0.5026, 0.5476, 0.5144], ["O", 0.3217, 0.5732, 0.5928], ["O", 0.69, 0.1441, 0.6866], ["B", 0.0731, 0.8521, 0.9246], ["O", 0.3581, 0.0453, 0.8849], ["O", 0.7719, 0.7962, 0.6406], ["Hf", 0.1492, 0.0545, 0.779], ["B", 0.81, 0.6392, 0.8007], ["Hf", 0.3169, 0.2173, 0.7435], ["O", 0.1208, 0.0933, 0.5903], ["O", 0.6371, 0.6377, 0.477], ["B", 0.3117, 0.5241, 0.6291], ["B", 0.9588, 0.1646, 0.7445], ["O", 0.1914, 0.5242, 0.7249], ["O", 0.8523, 0.2262, 0.5259], ["Hf", 0.9081, 0.8313, 0.7704], ["B", 0.5551, 0.9845, 0.8428], ["O", 0.2491, 0.2423, 0.6612], ["B", 0.2148, 0.603, 0.9482], ["Hf", 0.7104, 0.1322, 0.5547], ["O", 0.6992, 0.2432, 0.8255], ["Hf", 0.5388, 0.4779, 0.6988], ["Hf", 0.1967, 0.0188, 0.5422], ["B", 0.5622, 0.8228, 0.7011], ["O", 0.5104, 0.249, 0.924], ["O", 0.6034, 0.7438, 0.675], ["O", 0.4752, 0.0281, 0.8162], ["O", 0.3411, 0.1039, 0.9618], ["O", 0.4272, 0.6433, 0.846], ["O", 0.7066, 0.4256, 0.847], ["Hf", 0.2868, 0.7566, 0.5686], ["Hf", 0.1166, 0.1237, 0.6623], ["O", 0.0316, 0.1725, 0.7753], ["O", 0.0246, 0.9464, 0.7882], ["B", 0.4414, 0.2938, 0.8979], ["O", 0.3757, 0.8983, 0.9815], ["O", 0.0363, 0.7658, 0.6747], ["Hf", 0.1681, 0.8609, 0.6436], ["O", 0.5203, 0.3324, 0.674], ["O", 0.3321, 0.4053, 0.6341], ["O", 0.9993, 0.8473, 0.6023], ["O", 0.0095, 0.9603, 0.9169], ["O", 0.4236, 0.3759, 0.5623], ["O", 0.0386, 0.3009, 0.5548], ["O", 0.1971, 0.4075, 0.54], ["O", 0.2381, 0.3505, 0.749], ["O", 0.4143, 0.8063, 0.8076], ["O", 0.8469, 0.5835, 0.83], ["B", 0.6863, 0.3902, 0.5793], ["Hf", 0.4507, 0.9784, 0.9355], ["O", 0.979, 0.535, 0.525], ["O", 0.216, 0.2002, 0.9196], ["O", 0.1577, 0.1225, 0.9828], ["B", 0.25, 0.7878, 0.9156], ["O", 0.2739, 0.5711, 0.6636], ["O", 0.8508, 0.1373, 0.7524], ["O", 0.7898, 0.6996, 0.7711], ["O", 0.6196, 0.9147, 0.7101], ["O", 0.783, 0.9501, 0.7805], ["O", 0.8578, 0.8714, 0.7149], ["O", 0.2346, 0.8578, 0.5186], ["B", 0.7341, 0.4059, 0.7006], ["O", 0.2957, 0.6516, 0.5211], ["O", 0.9797, 0.2821, 0.9367], ["Hf", 0.344, 0.4912, 0.5337], ["O", 0.1427, 0.6193, 0.9787], ["B", 0.9001, 0.36, 0.9421], ["O", 0.3713, 0.3816, 0.9054], ["O", 0.8178, 0.1678, 0.6006], ["Hf", 0.9709, 0.1424, 0.569], ["B", 0.5753, 0.6358, 0.512], ["O", 0.6556, 0.1403, 0.495], ["O", 0.1983, 0.1114, 0.7245], ["O", 0.5793, 0.7121, 0.5408], ["O", 0.3229, 0.6584, 0.7821], ["O", 0.986, 0.82, 0.9548], ["O", 0.8067, 0.3404, 0.6814], ["B", 0.6055, 0.5575, 0.6232], ["O", 0.3887, 0.5126, 0.718], ["Hf", 0.9065, 0.3868, 0.5306], ["O", 0.2595, 0.4975, 0.9476], ["O", 0.0834, 0.6489, 0.4842], ["O", 0.9858, 0.1762, 0.704], ["O", 0.1969, 0.7977, 0.7093], ["B", 0.5853, 0.5821, 0.9559], ["O", 0.3666, 0.3682, 0.9789], ["O", 0.6191, 0.0168, 0.5751], ["O", 0.6573, 0.6644, 0.8766], ["B", 0.4129, 0.8444, 0.6257], ["Hf", 0.3273, 0.796, 0.7502], ["Hf", 0.7532, 0.5311, 0.8904], ["Hf", 0.5418, 0.186, 0.8164], ["B", 0.027, 0.6357, 0.5197], ["O", 0.0689, 0.7958, 0.8861], ["O", 0.7026, 0.5084, 0.6895], ["O", 0.6187, 0.4574, 0.6022], ["B", 0.2869, 0.5335, 0.7032], ["O", 0.8701, 0.3815, 0.9819], ["B", 0.0448, 0.7614, 0.5821], ["Hf", 0.3417, 0.9343, 0.8397], ["O", 0.6385, 0.1193, 0.7657], ["O", 0.7251, 0.8671, 0.5217], ["O", 0.8537, 0.4124, 0.9102], ["O", 0.9268, 0.7989, 0.8319], ["O", 0.6403, 0.2862, 0.5773], ["O", 0.4413, 0.8183, 0.5859], ["B", 0.7625, 0.339, 0.8332], ["O", 0.778, 0.4262, 0.5628], ["O", 0.646, 0.0483, 0.8446], ["B", 0.9289, 0.9191, 0.9447], ["Hf", 0.8486, 0.1902, 0.6607], ["O", 0.0531, 0.973, 0.6649], ["B", 0.0867, 0.7641, 0.7122], ["O", 0.0341, 0.7463, 0.7473], ["O", 0.994, 0.1972, 0.6301], ["O", 0.8752, 0.6362, 0.9082], ["O", 0.5292, 0.8296, 0.9383], ["O", 0.359, 0.4098, 0.4798], ["O", 0.3205, 0.8276, 0.8872], ["Hf", 0.976, 0.6637, 0.8668], ["Hf", 0.7854, 0.0941, 0.81], ["O", 0.6081, 0.6259, 0.9927], ["Hf", 0.4903, 0.3238, 0.6101], ["O", 0.674, 0.6425, 0.6196], ["O", 0.8336, 0.9559, 0.955], ["Hf", 0.0289, 0.3848, 0.8285], ["O", 0.2724, 0.1399, 0.5158], ["O", 0.1658, 0.0238, 0.8451], ["Hf", 0.3989, 0.0701, 0.6536], ["B", 0.3385, 0.4146, 0.9427], ["O", 0.0059, 0.7194, 0.5466], ["B", 0.2475, 0.3266, 0.6345], ["O", 0.2837, 0.1493, 0.7977], ["O", 0.8388, 0.0226, 0.6666], ["O", 0.8722, 0.3296, 0.8248], ["O", 0.4398, 0.1734, 0.6116], ["Hf", 0.9084, 0.8747, 0.6562], ["B", 0.1398, 0.3502, 0.5669], ["B", 0.1688, 0.4388, 0.751], ["O", 0.0503, 0.5243, 0.8569], ["O", 0.3246, 0.7884, 0.6394], ["O", 0.0488, 0.0546, 0.5187], ["O", 0.4953, 0.6123, 0.934], ["O", 0.4868, 0.9321, 0.5066], ["B", 0.2362, 0.1446, 0.9539], ["O", 0.4625, 0.8029, 0.7192], ["O", 0.8403, 0.0155, 0.545], ["Hf", 0.5832, 0.2188, 0.7208], ["O", 0.2513, 0.0132, 0.6562], ["Hf", 0.5714, 0.8754, 0.5495], ["Hf", 0.0106, 0.9408, 0.8514], ["O", 0.2528, 0.6761, 0.9207], ["O", 0.8839, 0.8925, 0.4877], ["O", 0.4669, 0.9273, 0.6444]]}, "structure_after_r2scan": {"lattice_angstrom": [[12.219, 0.0, 0.0], [0.0, 12.219, 0.0], [0.0, 0.0, 32.991]], "sites_fractional": [["In", 0.9874, 0.986, 0.4614], ["In", 0.2638, 0.2597, 0.478], ["In", 0.9931, 0.5053, 0.4498], ["In", 0.2227, 0.7376, 0.4715], ["In", 0.5236, 0.035, 0.4619], ["In", 0.7606, 0.2381, 0.4626], ["In", 0.4922, 0.4927, 0.4526], ["In", 0.7341, 0.7625, 0.465], ["As", 0.1335, 0.367, 0.4206], ["As", 0.3721, 0.138, 0.4207], ["As", 0.1285, 0.8739, 0.4184], ["As", 0.3652, 0.6372, 0.4176], ["As", 0.6303, 0.3655, 0.4169], ["As", 0.8813, 0.1219, 0.4146], ["As", 0.6225, 0.887, 0.4154], ["As", 0.8618, 0.6407, 0.4154], ["In", 0.0057, 0.2549, 0.3708], ["In", 0.2546, 0.0038, 0.3726], ["In", 0.0014, 0.7536, 0.3705], ["In", 0.2511, 0.5003, 0.3719], ["In", 0.4981, 0.2489, 0.3704], ["In", 0.7516, 0.0, 0.3691], ["In", 0.4989, 0.7528, 0.3712], ["In", 0.7484, 0.5003, 0.371], ["As", 0.125, 0.125, 0.3241], ["As", 0.375, 0.375, 0.3241], ["As", 0.125, 0.625, 0.3241], ["As", 0.375, 0.875, 0.3241], ["As", 0.625, 0.125, 0.3241], ["As", 0.875, 0.375, 0.3241], ["As", 0.625, 0.625, 0.3241], ["As", 0.875, 0.875, 0.3241], ["In", 0.0, 0.0, 0.2778], ["In", 0.25, 0.25, 0.2778], ["In", 0.0, 0.5, 0.2778], ["In", 0.25, 0.75, 0.2778], ["In", 0.5, 0.0, 0.2778], ["In", 0.75, 0.25, 0.2778], ["In", 0.5, 0.5, 0.2778], ["In", 0.75, 0.75, 0.2778], ["As", 0.125, 0.375, 0.2315], ["As", 0.375, 0.125, 0.2315], ["As", 0.125, 0.875, 0.2315], ["As", 0.375, 0.625, 0.2315], ["As", 0.625, 0.375, 0.2315], ["As", 0.875, 0.125, 0.2315], ["As", 0.625, 0.875, 0.2315], ["As", 0.875, 0.625, 0.2315], ["In", 0.0, 0.25, 0.1852], ["In", 0.25, 0.0, 0.1852], ["In", 0.0, 0.75, 0.1852], ["In", 0.25, 0.5, 0.1852], ["In", 0.5, 0.25, 0.1852], ["In", 0.75, 0.0, 0.1852], ["In", 0.5, 0.75, 0.1852], ["In", 0.75, 0.5, 0.1852], ["As", 0.125, 0.125, 0.1389], ["As", 0.375, 0.375, 0.1389], ["As", 0.125, 0.625, 0.1389], ["As", 0.375, 0.875, 0.1389], ["As", 0.625, 0.125, 0.1389], ["As", 0.875, 0.375, 0.1389], ["As", 0.625, 0.625, 0.1389], ["As", 0.875, 0.875, 0.1389], ["In", 0.9909, 0.0051, 0.091], ["In", 0.2517, 0.2477, 0.0938], ["In", 0.9997, 0.4976, 0.0925], ["In", 0.2535, 0.7462, 0.0942], ["In", 0.5047, 0.9978, 0.0939], ["In", 0.7497, 0.2494, 0.0893], ["In", 0.5082, 0.4929, 0.0896], ["In", 0.7534, 0.7476, 0.0917], ["As", 0.1108, 0.3547, 0.047], ["As", 0.3886, 0.1325, 0.0507], ["As", 0.1252, 0.8729, 0.0506], ["As", 0.3807, 0.6286, 0.0466], ["As", 0.6143, 0.3533, 0.0392], ["As", 0.8678, 0.1228, 0.0383], ["As", 0.623, 0.8709, 0.0471], ["As", 0.8748, 0.6177, 0.044], ["In", 0.0129, 0.2275, 0.9904], ["In", 0.2659, 0.9924, 0.0115], ["In", 0.0287, 0.7249, 0.0067], ["In", 0.2584, 0.4762, 0.0164], ["In", 0.4808, 0.2208, 0.9832], ["In", 0.7115, 0.0077, 0.9955], ["In", 0.4965, 0.7604, 0.9966], ["In", 0.7553, 0.4776, 0.0009], ["B", 0.6635, 0.7282, 0.6488], ["O", 0.1252, 0.7128, 0.6015], ["O", 0.066, 0.4347, 0.7814], ["Hf", 0.2465, 0.1857, 0.863], ["O", 0.8896, 0.0604, 0.8493], ["O", 0.154, 0.3283, 0.6024], ["O", 0.1269, 0.2866, 0.8479], ["O", 0.8705, 0.3845, 0.4711], ["O", 0.5659, 0.0583, 0.9644], ["O", 0.1789, 0.8651, 0.9421], ["O", 0.2518, 0.9265, 0.7834], ["O", 0.2059, 0.9005, 0.5902], ["Hf", 0.7307, 0.0047, 0.7228], ["O", 0.4208, 0.1391, 0.7061], ["O", 0.4161, 0.2551, 0.857], ["O", 0.6444, 0.3666, 0.73], ["O", 0.496, 0.5435, 0.6455], ["O", 0.6771, 0.5072, 0.9411], ["Hf", 0.5286, 0.7232, 0.8888], ["O", 0.4589, 0.2628, 0.7686], ["B", 0.8035, 0.9228, 0.5191], ["B", 0.3823, 0.6963, 0.8173], ["O", 0.5231, 0.9104, 0.8699], ["O", 0.4919, 0.5402, 0.5151], ["O", 0.2999, 0.5634, 0.5934], ["O", 0.672, 0.1389, 0.6856], ["B", 0.0732, 0.8582, 0.9257], ["O", 0.3558, 0.0549, 0.8828], ["O", 0.7499, 0.7949, 0.6449], ["Hf", 0.1392, 0.0575, 0.7796], ["B", 0.8085, 0.6424, 0.8047], ["Hf", 0.3045, 0.219, 0.7443], ["O", 0.1015, 0.0853, 0.5906], ["O", 0.6273, 0.6314, 0.4787], ["B", 0.2886, 0.5144, 0.6297], ["B", 0.9464, 0.1667, 0.7416], ["O", 0.1732, 0.5244, 0.729], ["O", 0.8361, 0.2225, 0.526], ["Hf", 0.8942, 0.8396, 0.7745], ["B", 0.5536, 0.9892, 0.8431], ["O", 0.2392, 0.2238, 0.6538], ["B", 0.2221, 0.612, 0.9507], ["Hf", 0.6907, 0.1278, 0.5543], ["O", 0.6773, 0.2535, 0.826], ["Hf", 0.5207, 0.4796, 0.6995], ["Hf", 0.1786, 0.0082, 0.5428], ["B", 0.5453, 0.8204, 0.7039], ["O", 0.5073, 0.2507, 0.9215], ["O", 0.5811, 0.7385, 0.6777], ["O", 0.4704, 0.0248, 0.8161], ["O", 0.3402, 0.0965, 0.96], ["O", 0.4289, 0.6477, 0.8489], ["O", 0.7128, 0.4338, 0.8462], ["Hf", 0.2692, 0.7488, 0.5709], ["Hf", 0.0979, 0.1159, 0.6586], ["O", 0.017, 0.1676, 0.7732], ["O", 0.0171, 0.9483, 0.7904], ["B", 0.4377, 0.2992, 0.8964], ["O", 0.3773, 0.8915, 0.9799], ["O", 0.019, 0.7621, 0.6794], ["Hf", 0.1511, 0.8516, 0.6463], ["O", 0.5004, 0.3333, 0.6754], ["O", 0.3136, 0.3973, 0.6349], ["O", 0.9753, 0.8296, 0.6053], ["O", 0.0044, 0.9638, 0.9187], ["O", 0.4094, 0.3727, 0.5641], ["O", 0.0253, 0.2918, 0.5514], ["O", 0.1922, 0.3811, 0.5333], ["O", 0.2152, 0.3464, 0.7479], ["O", 0.4031, 0.8095, 0.8109], ["O", 0.8605, 0.584, 0.8301], ["B", 0.6734, 0.389, 0.5775], ["Hf", 0.4501, 0.9738, 0.9331], ["O", 0.9746, 0.526, 0.5252], ["O", 0.2217, 0.2096, 0.9208], ["O", 0.1588, 0.1212, 0.9816], ["B", 0.2557, 0.8019, 0.9213], ["O", 0.2469, 0.5591, 0.6641], ["O", 0.8363, 0.1472, 0.749], ["O", 0.7747, 0.7078, 0.7784], ["O", 0.6066, 0.9093, 0.7129], ["O", 0.7793, 0.9659, 0.7827], ["O", 0.8422, 0.8703, 0.7185], ["O", 0.2225, 0.8498, 0.5202], ["B", 0.716, 0.4046, 0.6981], ["O", 0.2821, 0.6449, 0.5227], ["O", 0.9891, 0.2757, 0.9322], ["Hf", 0.334, 0.4853, 0.533], ["O", 0.1438, 0.6216, 0.9794], ["B", 0.9156, 0.36, 0.934], ["O", 0.373, 0.3902, 0.905], ["O", 0.7987, 0.1571, 0.6004], ["Hf", 0.9514, 0.1358, 0.5677], ["B", 0.5627, 0.63, 0.5131], ["O", 0.6425, 0.1345, 0.4941], ["O", 0.1911, 0.1096, 0.7252], ["O", 0.5607, 0.7069, 0.5416], ["O", 0.3148, 0.658, 0.787], ["O", 0.9852, 0.8196, 0.9548], ["O", 0.7858, 0.3367, 0.6786], ["B", 0.5904, 0.5542, 0.6234], ["O", 0.3694, 0.5156, 0.7177], ["Hf", 0.8935, 0.3822, 0.5288], ["O", 0.2677, 0.507, 0.9487], ["O", 0.0723, 0.6451, 0.4842], ["O", 0.9753, 0.1759, 0.7013], ["O", 0.1814, 0.7907, 0.7133], ["B", 0.5952, 0.5797, 0.9552], ["O", 0.3681, 0.3695, 0.9783], ["O", 0.601, 0.0113, 0.5739], ["O", 0.669, 0.6661, 0.8741], ["B", 0.3944, 0.846, 0.6268], ["Hf", 0.3123, 0.7939, 0.7537], ["Hf", 0.7643, 0.5359, 0.8899], ["Hf", 0.529, 0.1859, 0.8149], ["B", 0.0183, 0.629, 0.5201], ["O", 0.076, 0.8039, 0.8869], ["O", 0.6847, 0.5076, 0.6871], ["O", 0.6098, 0.4553, 0.6024], ["B", 0.2646, 0.5303, 0.7044], ["O", 0.8765, 0.3858, 0.9723], ["B", 0.0275, 0.7489, 0.5846], ["Hf", 0.3326, 0.9405, 0.8406], ["O", 0.6279, 0.1236, 0.7651], ["O", 0.709, 0.8609, 0.522], ["O", 0.885, 0.4132, 0.8987], ["O", 0.9192, 0.8075, 0.8362], ["O", 0.6276, 0.2849, 0.5765], ["O", 0.4216, 0.8212, 0.5866], ["B", 0.7526, 0.3394, 0.8323], ["O", 0.7615, 0.4256, 0.5586], ["O", 0.6413, 0.0573, 0.8433], ["B", 0.9247, 0.9164, 0.9453], ["Hf", 0.8318, 0.1849, 0.6599], ["O", 0.0343, 0.9671, 0.6644], ["B", 0.07, 0.7608, 0.7168], ["O", 0.0174, 0.747, 0.7521], ["O", 0.9754, 0.1946, 0.6276], ["O", 0.8843, 0.6389, 0.9091], ["O", 0.5354, 0.8265, 0.9387], ["O", 0.3537, 0.4052, 0.4794], ["O", 0.3246, 0.8454, 0.8929], ["Hf", 0.9847, 0.6713, 0.868], ["Hf", 0.7839, 0.1166, 0.81], ["O", 0.611, 0.6206, 0.9926], ["Hf", 0.4805, 0.3244, 0.6113], ["O", 0.6539, 0.6432, 0.6207], ["O", 0.8273, 0.9479, 0.9551], ["Hf", 0.0128, 0.3906, 0.8363], ["O", 0.2572, 0.1299, 0.518], ["O", 0.1574, 0.0316, 0.8465], ["Hf", 0.375, 0.0756, 0.6536], ["B", 0.3426, 0.4208, 0.9428], ["O", 0.9959, 0.7107, 0.5474], ["B", 0.2352, 0.3151, 0.63], ["O", 0.2745, 0.1527, 0.7986], ["O", 0.8247, 0.0191, 0.6689], ["O", 0.8581, 0.3085, 0.8229], ["O", 0.4366, 0.1727, 0.6126], ["Hf", 0.8902, 0.8681, 0.6594], ["B", 0.1289, 0.3346, 0.562], ["B", 0.1493, 0.4366, 0.7542], ["O", 0.0594, 0.5329, 0.8592], ["O", 0.3093, 0.7842, 0.6406], ["O", 0.0324, 0.0454, 0.5188], ["O", 0.5089, 0.6079, 0.9312], ["O", 0.4728, 0.9245, 0.5044], ["B", 0.2381, 0.1446, 0.9532], ["O", 0.4454, 0.8037, 0.7222], ["O", 0.8222, 0.012, 0.5436], ["Hf", 0.5688, 0.2186, 0.7193], ["O", 0.2316, 0.0041, 0.6564], ["Hf", 0.553, 0.8706, 0.5487], ["Hf", 0.0021, 0.9502, 0.8533], ["O", 0.2666, 0.691, 0.9269], ["O", 0.8678, 0.8866, 0.4875], ["O", 0.4439, 0.9313, 0.6457]]}, "definitions": "The barrier for holes is the channel's valence edge less the insulator's, and that for electrons is the insulator's conduction edge less the channel's. By our own rule, the glass's valence edge passes over one filled level for every 20 anions, which in oxides usually puts it 0.2 to 0.7 eV under the highest, and with nitrogen can put it further. Its conduction edge passes over up to as many empty levels that are spread over fewer than ten atoms.", "run_times": ["r²SCAN and HSE06 on the channel's crystal in our DFT code (8 atoms): 52 s on 16 vCPUs (AMD EPYC).", "melt, quench and vibrations of the glass with PET-MAD, 6 runs (110 atoms): 899 to 1,088 s each on 4 vCPUs (Intel Xeon).", "r²SCAN relaxation of the glass in our DFT code, 6 runs (110 atoms): 247 to 1,365 s each on 16 vCPUs (AMD EPYC, Intel Xeon).", "levels of the glass in our DFT code, once with HSE06 and twice with dielectric-dependent PBE0, 6 runs (110 atoms): 320 to 625 s each on 16 vCPUs (AMD EPYC, Intel Xeon).", "melt and quench of the insulator on the channel with PET-MAD, 10 runs (265 atoms): 1,028 to 1,504 s each on 16 vCPUs (AMD EPYC).", "r²SCAN relaxation of the stack in our DFT code, 10 runs (265 atoms): 371 to 854 s each on 16 vCPUs (AMD EPYC, Intel Xeon)."]}